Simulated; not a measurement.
{"formula": "RbCaICl2", "space_group": "P4/mmm", "property": "Bader charges", "method": {"name": "r²SCAN+rVV10, with Bader's analysis of the density", "program": "our DFT code", "known_error": "In our tests on over 100 crystals, our DFT code's and VASP's mean charges of an element differed by 0.01 e in the median, and by about 0.3 e at most, in perchlorates, where our DFT code's match a calculation with all the electrons."}, "notes": ["A Bader charge is not an oxidation state: in a salt it's usually smaller, and in an alloy it also counts how the atoms share the space.", "Our own script averages the atoms' charges, and gives any maximum of the density on a bond between two like atoms of a non-metal or metalloid to those atoms.", "The values leave out spin–orbit coupling.", "The remaining notes are on the crystal's structure and ground state.", "The gap of a halide in r²SCAN+rVV10 is typically 25 to 35% too narrow, by our tests.", "With spin–orbit coupling a gap in r²SCAN+rVV10 is usually too narrow, so it needn't be nearer the real one than the gap without."], "values": {"mean_charges_e": {"Rb": 0.88, "Ca": 1.57, "I": -0.78, "Cl": -0.84}, "mean_basin_volumes_Å3": {"Rb": 32.7, "Ca": 13.0, "I": 53.4, "Cl": 37.7}}, "structure": {"cell": {"a": 5.34, "c": 6.163}, "sites": [["Rb", "1a", 0, 0, 0], ["Ca", "1d", 0.5, 0.5, 0.5], ["I", "1c", 0.5, 0.5, 0], ["Cl", "2e", 0, 0.5, 0.5]], "relaxed_in": "r²SCAN+rVV10", "starting_structure": "a calculated one from the Alexandria database"}, "ground_state": {"method": "r²SCAN+rVV10", "program": "our DFT code", "energy_above_hull_meV_per_atom": 61, "magnetic_order": "none"}, "run_times": {"this_property": ["Our DFT code, r²SCAN+rVV10 single point with Bader charges (5 atoms, 200 k-points): 17 s on 4 vCPUs (Intel Xeon)."]}}